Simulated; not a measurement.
{"formula": "BaCuSeF", "space_group": "P4/nmm", "property": "point defect", "of": {"defect": "interstitial H"}, "method": {"name": "r²SCAN supercell at one k-point, searched from several starting structures in PBEsol, relaxed in VASP, given its energies by single points in our DFT code, corrected for its size, and set against HSE06's band edges", "program": "VASP 6.6.1 for the supercells' structures, with our DFT code for their energies, our DFT code for the band edges and the permittivity, and pydefect 0.10.1 for the correction", "known_error": "Hydrogen's levels were 0.07 eV from measured ones on average in eight semiconductors; formation energies were 0.5 eV off for Schottky and Frenkel pairs, nearly all in halides, and a like calculation of neutral oxygen vacancies was 0.8 eV off. All those tests but the oxygen vacancies' had VASP's energies for the supercells, and not our DFT code's. The cells weren't relaxed again in our DFT code, which would usually change the energies only slightly. A capture's relaxation and emission peak are more sensitive to that."}, "notes": ["Charges from +1 to −1 were calculated, in a supercell of 64 atoms whose images lie 11.9 Å apart. There, at one mean-value k-point, away from Γ, VASP relaxed eleven defect structures with PBEsol, and then, with r²SCAN, the best at each charge that the defect held. A relaxation stops, often at its first step in the second functional, once it is predicted to gain under 4 meV more in the first or 8 meV in the second, and that gain is counted. One that runs out of steps may have up to 50 meV left. The size correction (after Kumagai and Oba) uses a static permittivity of 12.3 to 13.3 by axis.", "H₂ is taken as no richer than at 1000 K and 1 bar, and all else is at 0 K. Steam and hydrogen's other gaseous compounds are counted only as solids at 0 K, so in a crystal that hydrogen reduces easily the true formation energy is higher.", "Only its likeliest places were calculated, so a lower one may have been missed. Only the nearest neighbours are listed, so longer bonds may be left out. HSE06 often makes so wide a gap too narrow, by a few tenths of an eV or, in the widest, by over 2 eV, so levels may lie further from one edge or both than is given, and one just inside the true gap may be missed. The edges' error also passes into the formation energies of charged states, and of those with a shallow or localised carrier.", "The remaining notes are on the crystal's structure and ground state.", "r²SCAN puts Cu's and Ag's filled d levels too high, so such a compound's gap is typically 0.6 to 1.1 eV too narrow, and can close."], "caution": "Some of these results are doubtful; see the notes after them.", "structure": {"origin_choice": 2, "cell": {"a": 4.221, "c": 9.17}, "sites": [["Ba", "2c", 0.25, 0.25, 0.3288], ["Cu", "2a", 0.75, 0.25, 0], ["Se", "2c", 0.25, 0.25, 0.8483], ["F", "2b", 0.75, 0.25, 0.5]], "relaxed_in": "r²SCAN", "starting_structure": "a calculated one from the Materials Project"}, "values": {"host_band_gap_eV": 2.55, "stable_charges": [1, 0, -1], "transition_levels": [{"charges": "+1/0", "above_valence_band_eV": 0.95, "below_conduction_band_eV": 1.6}, {"charges": "0/-1", "above_valence_band_eV": 1.34, "below_conduction_band_eV": 1.21}], "formation_energy_with_fermi_level_at_valence_band_top_eV": {"+1": 1.15, "0": 2.1, "-1": 3.44}, "formation_energy_with_fermi_level_in_mid_gap_eV": 2.1, "growth_for_these_energies": {"favours_the_defect": "most", "chemical_potentials_from_elements_at_0_K_eV": {"H": -0.71}, "in_equilibrium_with": ["H₂ gas at 1000 K and 1 bar"]}, "unpaired_electrons": {"+1": 0, "0": 1, "-1": 0}, "capture_of_a_carrier": {"charge_before": -1, "captures": "hole", "zero_phonon_line_eV": 1.34, "relaxation_energy_eV": 0.63, "mean_phonon_energy_meV": null, "huang_rhys_factor": null, "classical_barrier_to_nonradiative_capture_eV": null, "emission_peak_if_radiative_eV": 0.71, "emission_width_at_300_K_eV": 0.46}}, "ground_state": {"method": "r²SCAN", "program": "our DFT code", "energy_above_hull_meV_per_atom": 0, "magnetic_order": "none"}, "notes_on_the_results": {"notes": ["Aligned by the mean electrostatic potential, HSE06's valence-band top lies 0.64 eV below r²SCAN's, and its conduction-band bottom 0.16 eV above r²SCAN's, whose gap is 1.75 eV with the supercell's settings. Unless it is said below, a deep level stays put while those edges move, so its depth changes by that edge's shift.", "The formation energies and levels are from single points in our DFT code with r²SCAN, at the same k-point, on the structures that VASP relaxed: the perfect cell's and the defect's at charges of +1, 0 and −1. The elements' energies are our DFT code's too, as the chemical potentials are. The structures, the spins, the orbitals that decide which states count and the relaxation that follows a capture are VASP's. So are r²SCAN's own gap and band edges above.", "At a charge of +1, it has 1 Se at 1.53 Å. At a charge of 0, with one unpaired electron and 71% of the atoms' spin on three Cu, one H and one Se, it has 3 Cu at 1.72 to 1.75 Å and 1 Ba at 2.50 Å. At a charge of −1, it has 1 Cu at 1.60 Å and 1 Ba at 2.45 Å.", "At a charge of −1 the defect can capture a hole from the valence-band top, which frees 1.34 eV. The atoms then rearrange, by 14.3 amu^½ Å in mass-weighted distance, and give 0.63 eV to phonons, so the emission peaks at 0.71 eV. Of that relaxation, 0.17 eV is the correction for the cell's size, mostly for the ions' polarisation beyond it. The motion and its forces are only those within the cell. An atom moves by 1.5 Å or more, so that distance is too long if a like site lies nearer. By the forces that set off that motion, the phonons' mean energy is 38 meV, and so the Huang–Rhys factor is 17. That makes the band 0.36 eV wide at half its height in the cold, and 0.46 eV at 300 K. The two states' parabolas cross 0.20 eV up, which is the classical barrier to capture without light. Any error in HSE06's gap passes into these energies. One pair of parabolas doesn't describe so long a move, so the phonons' energy, the Huang–Rhys factor and the barrier can't be trusted. In our tests in GaN, this method's emission peaks were 0.15 to 0.9 eV too low.", "In r²SCAN the lowest state at a charge of −1 came from the proton's own structure, and lies 0.04 eV below the best from the other starting structures."]}, "run_times": {"this_property": ["Our DFT code, r²SCAN single point, 5 runs: from 8 s (8 atoms, 64 k-points) to 60 s (65 atoms, 1 k-point, spin-polarised) on 4 vCPUs, summing to 2.8 min.", "Our DFT code, HSE06 single point (8 atoms, 64 k-points): 27 s on 16 vCPUs (AMD EPYC).", "Our DFT code, r²SCAN single point with band energies (8 atoms, 128 k-points, bands at 4 k-points): 11 s on 4 vCPUs (AMD EPYC).", "Our DFT code, r²SCAN DFPT Γ-point phonons, permittivity and Born charges with their ground state (8 atoms, 100 k-points, further k-points of its own for the field's response): 45 s on 16 vCPUs (AMD EPYC).", "pydefect, finite-size charge corrections, 13 runs: 2 to 4 s each on 4 vCPUs (AMD EPYC), summing to 38 s.", "Its runs, timed or not, include those on the perfect crystal, and any on an element, but not those behind its hull of competing phases."]}}